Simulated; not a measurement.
{"formula": "NaBi2US6", "space_group": "R3", "property": "effective masses", "method": {"name": "r²SCAN+rVV10 without spin–orbit coupling or phonons, as the bare bands' conductivity masses, averaged over each edge's carriers at 300 K", "program": "The DFT code and BoltzTraP2 26.3.1"}, "notes": ["A carrier's mass is the harmonic mean over directions.", "The distance to the next band is the least at one k-point, among the states within 0.1 eV of the edge.", "A density-of-states mass is that of one band with both spins which would hold as many carriers.", "The moments are held in their order, which a real crystal may have lost at 300 K. Another order, even of nearly the same energy, can halve or double a heavy mass.", "Values are capped at 50 mₑ. A heavier mass is only rough, and the interpolation's noise can make it far too light.", "In reality an actinide's 5f bands are much changed by spin–orbit coupling and by correlation, which are left out, so the figures for any edge that is made of them are only a rough guide.", "Coordinates of k are in the reciprocal axes of the conventional cell.", "The remaining notes are on the crystal's structure and ground state.", "A partly filled 5f shell has several states in r²SCAN, and a calculation can end in one that is up to 0.1 eV per atom above the lowest, with another gap and another ranking of the magnetic orders.", "The ground state's moments on uranium are the spins alone, without the orbital moments that spin–orbit coupling brings. The real moments on uranium, and their order, may be quite different, or they may vanish.", "r²SCAN puts the filled 5f levels of uranium too high and the empty ones too low, so the real gap may be much wider than r²SCAN's.", "The ground state's two gaps alone don't show whether spin–orbit coupling has inverted the bands.", "With spin–orbit coupling a gap in r²SCAN+rVV10 is usually too narrow, unless the bands are inverted, so it needn't be nearer the real one than the gap without.", "r²SCAN+rVV10 can choose the wrong magnetic order, or give one to a crystal that really has none."], "caution": "Some of these results are doubtful; see the notes after them.", "structure": {"cell": {"a": 6.979, "c": 18.47}, "sites": [["Na", "3a", 0, 0, 0], ["Bi", "3a", 0, 0, 0.1995], ["Bi", "3a", 0, 0, 0.707], ["U", "3a", 0, 0, 0.5108], ["S", "9b", 0.0036, 0.6349, 0.7704], ["S", "9b", 0.0409, 0.3754, 0.2678]], "relaxed_in": "r²SCAN+rVV10", "starting_structure": "a calculated one from the Alexandria database"}, "values": {"electron_mass_mₑ": 7.5, "electron_masses_by_direction_mₑ": {"in the ab plane": 7.5, "along c": 7.5}, "electron_density_of_states_mass_mₑ": 7.6, "effective_density_of_conduction_states_at_300_K_per_cm3": 5.2e+20, "conduction_bottom_at": "zone-boundary point k = (0.5, 0, 0.5)", "distance_to_the_next_conduction_band_of_its_spin_eV": 0.01, "distance_to_the_conduction_bottom_of_the_other_spin_eV": 0.36, "hole_mass_mₑ": "over 50", "hole_masses_by_direction_mₑ": {"in the ab plane": "over 50", "along c": "over 50"}, "hole_density_of_states_mass_mₑ": 16, "effective_density_of_valence_states_at_300_K_per_cm3": 1.6e+21, "valence_top_at": "Γ", "distance_to_the_next_valence_band_of_its_spin_eV": 0.11, "distance_to_the_valence_top_of_the_other_spin_eV": 0.1}, "ground_state": {"method": "r²SCAN+rVV10", "program": "dft", "energy_above_hull_meV_per_atom": 52, "magnetic_order": "ferromagnetic", "kind_of_order_is_decided_in_this_method": false}, "notes_on_the_results": {"notes": ["Holes, whose edge lies at Γ: 270 mₑ in the ab plane and 120 along c, with a harmonic mean of 190. Their density-of-states mass, that of one band with both spins which would hold as many carriers as all their valleys do, is 16.2 mₑ. At the edge's own wavevector, the next band of its spin lies 0.11 eV lower. Among the states within 0.1 eV of the edge, that vertical distance is no smaller. The other spin's edge lies about 0.10 eV lower.", "HSE06 puts the valence top in the other spin, so the holes' masses may differ from these.", "The remaining notes are on the crystal's structure and ground state.", "The magnetic order is undecided, since the lowest states are too close to rank with confidence.", "The gap depends on the order: in r²SCAN+rVV10 and on the same k-points, another state, with opposed spins and no net moment, has a gap that is 0.06 eV wider."], "on_the_method": {"known_error": "We have no test on magnets or on bands as narrow as its electrons' and holes', whose masses depend strongly on the functional, and whose real carriers often hop as small polarons."}}, "run_times": {"this_property": ["r²SCAN+rVV10 single point with band energies, 5 runs (10 atoms, 200 k-points, spin-polarised): from 11 s (bands at 40 k-points) to 1.9 min (bands at 320 k-points) on 16 vCPUs, summing to 4.6 min.", "BoltzTraP2, band interpolation and Boltzmann transport (10 atoms, 14 bands, 323 irreducible k-points): 9 s on 4 vCPUs (AMD EPYC).", "Together these used 74 vCPU-minutes."]}}